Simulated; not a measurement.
{"formula": "Na2CuMgF6", "space_group": "P2_1/c", "property": "altermagnetism and spin splitting", "method": {"name": "r²SCAN+U (U = 3 eV on Cu)", "program": "dft", "known_error": "Its classing of a given order agreed with a second analysis for all 137 antiferromagnets in our tests, and r²SCAN overstated the largest splitting by 40% in the one metal that we set against photoemission (Yang et al., arXiv:2405.12575)."}, "notes": ["These values belong to the calculated collinear order, which may well not be the real one, and another order would have others.", "In the calculated order, spins are opposed in all of the Cu–Cu pairs at 5.37 Å and in none at 5.40 Å. The real crystal's pattern can be another.", "The remaining notes are on the crystal's structure and ground state.", "In our tests on five chlorides and bromides, the gap in r²SCAN with a U was up to 1.5 eV too narrow. We have tested no fluoride, whose gap may be several eV too narrow.", "r²SCAN+U can choose the wrong magnetic order, or give one to a crystal that really has none."], "caution": "Some of these results are doubtful; see the notes after them.", "structure": {"cell": {"a": 5.397, "b": 5.598, "c": 9.163, "beta": 125.37}, "sites": [["Na", "4e", 0.2682, 0.0585, 0.753], ["Cu", "2a", 0, 0, 0], ["Mg", "2d", 0.5, 0, 0.5], ["F", "4e", 0.1445, 0.0331, 0.2436], ["F", "4e", 0.2571, 0.6919, 0.0536], ["F", "4e", 0.3623, 0.2059, 0.0504]], "relaxed_in": "r²SCAN+U (U = 3 eV on Cu)", "starting_structure": "a calculated one from the Alexandria database"}, "values": {"is_altermagnet": true, "largest_spin_moment_within_a_sphere_μB": 0.82, "wave_type": "d", "mean_splitting_in_the_top_1_eV_of_filled_states_eV": 0.002, "mean_splitting_in_the_bottom_1_eV_of_empty_states_eV": 0.0, "largest_splitting_in_those_filled_states_eV": 0.008, "is_clearly_below_other_sorts_of_order": false, "best_other_order_less_best_altermagnet_meV_per_magnetic_atom": 0.0}, "ground_state": {"method": "r²SCAN+U", "program": "dft", "energy_above_hull_meV_per_atom": 12, "magnetic_order": "antiferromagnetic", "kind_of_order_is_decided_in_this_method": false}, "notes_on_the_results": {"notes": ["It is an altermagnet, of d-wave type. No translation or inversion takes one spin's atoms to the other's, but a twofold screw rotation does. So the two spins' bands are split, with a sign that changes across two surfaces through Γ. Of the orders that were searched, the best that isn't an altermagnet lies within 0.5 meV per Cu of it, which is too close to rank. That compares the best order of each sort on the structure and k-points of the search's rougher runs, and so leaves out what each gains by relaxing. An order that alternates from cell to cell is no altermagnet. For each of the 7 distinct ways to double the cell, the one that is most like this order was also run, with no atom moved from this order's own relaxed structure. The lowest of those, which alternates across the (1 1 −1) planes, lies within 0.5 meV per Cu of it, which is too close to rank. The energy that is given for the best other order counts the lowest of the doubled cells too.", "The splittings leave out spin–orbit coupling, and are between each band and the same band of the other spin at its k-point. A mean splitting is over a mesh of 1,009 k-points that is skewed to keep off the planes where symmetry allows no splitting. The largest splitting found in the top 1 eV of the filled states is 0.008 eV, between −0.67 and −0.66 eV from the valence top, at a point near k = (0.14, 0.36, −0.07). Bands are paired in order of energy, which understates a splitting where they cross. Here k is in the reciprocal axes of the conventional cell.", "The remaining notes are on the crystal's structure and ground state.", "The magnetic order is undecided, since the lowest states are too close to rank with confidence.", "The gap depends on the order: in r²SCAN+U and on the same k-points, another state, with a net moment of 1.0 μB per formula unit, has a gap that is 0.09 eV narrower."]}, "run_times": {"this_property": ["r²SCAN+U single point with band energies, 2 runs (20 atoms, 200 k-points, bands at 252 k-points, spin-polarised): 36 to 58 s each on 16 vCPUs.", "r²SCAN+U single point, 8 runs (spin-polarised): from 12 s to 56 s (both of those: 40 atoms, 48 k-points) on 16 vCPUs, summing to 5.3 min.", "Together these used 1.8 vCPU-hours."]}}